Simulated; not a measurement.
{"material": "amorphous Zn₆₃Ga₂₂Si₁₅ oxide", "nominal_atomic_percent": {"Ga": 9.73, "O": 55.75, "Si": 6.64, "Zn": 27.88}, "how_its_cells_were_made": "The learned potential PET-MAD-S 1.6 cooled 6 melts of about 102 atoms (starting temperature 2800 to 3000 K) at 61 to 65 K/ps, with its pressure corrected to DFT's, to 45% of their starting temperature, and then to 300 K in a few ps. VASP, in r²SCAN+rVV10 without spin, then relaxed each glass's atoms and volume at 0 K. Springs kept the hot anions from pairing. So fast a quench leaves more disorder than a real glass has, and the composition may really crystallise or unmix.", "cells": 6, "density": {"method": "The volume that VASP's r²SCAN+rVV10 gave after the learned potential's quench.", "known_error": "It was 4% from the measured density (root mean square) in 45 oxide glasses and dense films.", "g_per_cm3": 4.84}, "thermal_conductivity": {"method": "Calculated by the harmonic theory of Allen and Feldman, in r²SCAN+rVV10 without spin, by our plane-wave PAW DFT code. That relaxed each cell's atoms again at its volume, to 0.003 eV/Å, and found its force constants by perturbation theory, at 500 eV and Γ. They were interpolated to 4×4×4 wavevectors, with the long-ranged forces of the Born charges. A mode's diffusivity sums its couplings to the others by the heat flux, and we gave that sum's delta function a Gaussian's standard deviation of 0.99 to 1 meV, which is four spacings of the lower half of the modes. The modes have Bose–Einstein statistics, and the structure is frozen at every temperature. Anharmonicity, the long free paths of sound waves, any electrons' heat and a film's interfaces are left out.", "known_error": "It usually reads low, and it failed its check on films. For about 55 bulk oxide glasses at room temperature, it gave a median 0.8 of the measured value, and 0.65 to 1.1 for eight in ten. About a quarter of those were measured as diffusivities, which we multiplied by our own heat capacities. For 19 oxide and nitride films the median was 0.8 too, but that range was 0.5 to 1.6, and it predicted the changes between one laboratory's films no better than assuming none. In–Zn and In–Ga–Zn oxides read 0.45 to 0.75, and no oxide of Hf or Zr could be checked. Other temperatures are nearly unchecked, and the cold values can be much lower still, as Si₃N₄'s was at 100 K.", "numerical_tests": "In tests on three to fourteen oxide cells each, other k-points, a higher cutoff or HSE06 moved the value at 300 K by under 2%. Twice the atoms moved Al₂O₃'s by 2%, and SiO₂'s by −1 ± 8%. VASP's force constants, with our own sum, agreed within 3% in two cells.", "at_300_k_w_per_m_k": 0.706, "its_standard_error_over_the_cells": 0.008, "by_cell_at_300_k_w_per_m_k": {"1": 0.715, "2": 0.738, "3": 0.684, "4": 0.694, "5": 0.715, "6": 0.693}, "thermal_diffusivity_at_300_k_mm2_per_s": 0.28, "by_temperature_w_per_m_k": {"100 K": 0.433, "150 K": 0.549, "200 K": 0.622, "250 K": 0.672, "300 K": 0.706, "400 K": 0.749, "500 K": 0.773, "600 K": 0.788}}, "minimum_thermal_conductivity": {"method": "Cahill and Pohl's formula, for comparison, with the speeds of sound from Voigt's averages of VASP's r²SCAN+rVV10 elastic constants. For those a learned potential proposed how the ions follow a strain.", "known_error": "For about 75 oxides and nitrides, the value at 300 K was a median 1.0 times the measured one, and 0.7 to 1.6 for eight in ten. Such cells' Young's moduli average about a fifth under the measured ones, so the speeds are probably a tenth low.", "longitudinal_and_transverse_speeds_km_per_s": [5.29, 2.64], "at_300_k_w_per_m_k": 0.98, "at_high_temperature_w_per_m_k": 1.1}, "thermodynamics": {"method": "Our harmonic sums over the same r²SCAN+rVV10 modes of our DFT code, at constant volume.", "known_error": "They weren't checked against measurements. They leave out anharmonicity, expansion, the glass transition and the configurational entropy.", "heat_capacity_j_per_g_k": {"100 K": 0.238, "150 K": 0.339, "200 K": 0.417, "250 K": 0.476, "300 K": 0.521, "400 K": 0.58, "500 K": 0.615, "600 K": 0.637}, "vibrational_entropy_at_300_k_j_per_k_and_mole_of_atoms": 21.0, "zero_point_energy_mev_per_atom": 69.9}, "vibrations": {"method": "Our sums over the same harmonic r²SCAN+rVV10 modes and Allen–Feldman diffusivities of our DFT code, with the cells pooled. A participation ratio is 1 where all atoms share a mode's energy equally.", "known_error": "They weren't checked against measurements. In four cells of various glasses, VASP's wavenumbers agreed within about 5 cm⁻¹ (root mean square). So small a cell describes the lowest band poorly, and overstates a localised mode's participation ratio.", "columns": ["per cent of the modes", "their mean diffusivity in mm²/s", "per cent of the conductivity at 300 K", "their mean participation ratio at Γ", "per cent of the infrared intensity at Γ, by the Born charges of every cell"], "by_wavenumber_per_cm": {"0 to 100": [11.3, 0.491, 26.2, 0.28, 1.1], "100 to 200": [21.8, 0.374, 37.4, 0.36, 5.4], "200 to 300": [14.8, 0.258, 16.4, 0.39, 8.9], "300 to 400": [11.3, 0.154, 6.7, 0.27, 11.4], "400 to 500": [10.2, 0.149, 5.0, 0.21, 17.0], "500 to 600": [11.0, 0.167, 5.1, 0.2, 17.0], "600 to 700": [7.9, 0.124, 2.3, 0.13, 8.6], "700 to 800": [3.1, 0.039, 0.2, 0.05, 3.9], "800 to 900": [3.3, 0.049, 0.2, 0.06, 8.3], "900 to 1000": [4.0, 0.11, 0.5, 0.07, 13.7], "1000 to 1100": [1.1, 0.104, 0.1, 0.05, 4.3], "1100 to 1200": [0.1, 0.031, 0.0, 0.02, 0.5]}}, "dielectric_response": {"method": "Perturbation theory in r²SCAN+rVV10 by our DFT code, on a shifted 2×2×2 mesh, with the ions' part from the harmonic modes at Γ. One soft mode can dominate that part in a cell, so these are medians over every cell.", "known_error": "These weren't themselves checked against measurements. In 356 oxide cells both constants were a median 2% above those of a method in VASP, whose static constant erred by about 25% against measured oxides. That one was 1.6 to 1.8 times too high for five of nine films with much La or Zr, and only 0.4 to 0.6 of the four highest measured constants, those of Nb₂O₅, SrTa₂O₆, LaLuO₃ and a bismuth borate.", "electronic_dielectric_constant": 3.48, "static_dielectric_constant": 10.8, "mean_born_charges_e": {"Ga": 2.86, "O": -1.92, "Si": 3.22, "Zn": 2.09}}, "run_times": ["r²SCAN+rVV10 relaxation, perturbation theory with a field and Allen–Feldman sums in our DFT code, 6 runs (99 to 104 atoms): 543 to 621 s each on 16 vCPUs (AMD EPYC)."]}